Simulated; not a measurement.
{"formula": "NiPdPtAl", "space_group": "Pmmm", "property": "orbital make-up of the electronic states", "method": {"name": "r²SCAN, with Löwdin's projections of the states", "program": "our DFT code", "known_error": "In our tests on 61 crystals, our DFT code and VASP agreed within 0.05 eV on a centre and 1 point on a share nine times in ten, but another choice of orbitals often changes a share by 10 to 60% of itself, and typically moves a centre by 0.1 eV, or by 0.3 for an early metal's d and 0.7 for a metal's p."}, "notes": ["Our DFT code projects the states on free atoms' orbitals, made orthogonal by Löwdin's method, and our own script averages over energy, so counts and shares are approximate.", "A shell's centre is the mean energy of the middle 80% of its filled states, over all its element's atoms, and its marks are the means around their 10% and 90% points. Its count includes its share of the bonds, so a formally empty shell has one too.", "Energies are from the Fermi level, and states are counted down to −12 eV, or −17 for Al 3p. A shell may have gaps between its marks, so its centre is a mean and needn't be a level. Weight in a distant band can pull a mark far out, and the centre too.", "Densities of states are of both spins, and are converged to about 5%, except beside narrow peaks and in dips. Those at the Fermi level are averaged over about 0.1 eV, so beside a steep edge they take in its tail.", "The rest of the states lies in shells that aren't named, such as most elements' outer s, or in no orbital, as between the atoms. Most metals' empty p shells aren't projected on, so their neighbours' counts and shares take in part of that weight.", "These states are calculated without spin–orbit coupling, which would split Pt 5d.", "The remaining notes are on the crystal's structure and ground state.", "r²SCAN can give a metal moments that are too large, or that the real one lacks, and can choose the wrong order."], "structure": {"cell": {"a": 3.544, "b": 3.88, "c": 3.913}, "sites": [["Ni", "1a", 0, 0, 0], ["Pd", "1f", 0.5, 0.5, 0], ["Pt", "1d", 0.5, 0, 0.5], ["Al", "1g", 0, 0.5, 0.5]], "relaxed_in": "r²SCAN", "starting_structure": "a calculated one from the Alexandria database"}, "values": {"filled_shells": {"Ni 3d": {"electrons_per_atom": 8.8, "centre_eV": -1.6, "lower_mark_eV": -3.9, "upper_mark_eV": -0.6}, "Pd 4d": {"electrons_per_atom": 9.3, "centre_eV": -3.6, "lower_mark_eV": -5.7, "upper_mark_eV": -1.4}, "Pt 5d": {"electrons_per_atom": 9.0, "centre_eV": -3.73, "lower_mark_eV": -5.8, "upper_mark_eV": -1.3}, "Al 3p": {"electrons_per_atom": 2.1, "centre_eV": -4.53, "lower_mark_eV": -7.4, "upper_mark_eV": -1.4}}, "states_at_the_fermi_level_per_eV_per_atom": 0.55, "mean_states_per_eV_per_atom_in_ranges_from_the_fermi_level": {"−1.5 to 0 eV": 1.3, "−0.3 to 0 eV": 0.6, "0 to 0.3 eV": 0.57, "0 to 1.5 eV": 0.33}, "shares_at_the_fermi_level_percent": {"Ni 3d": 45, "Pt 5d": 18, "Pd 4d": 16, "Al 3p": 5, "the rest": 16}, "states_at_the_fermi_level_per_eV_per_atom_of_its_element": {"Ni 3d": 1.0, "Pd 4d": 0.35, "Pt 5d": 0.4, "Al 3p": 0.11}}, "ground_state": {"method": "r²SCAN", "program": "our DFT code", "energy_above_hull_meV_per_atom": 52, "magnetic_order": "ferromagnetic"}, "notes_on_the_results": {"notes": ["Within 1.5 eV of the Fermi level the density of states, per eV and atom and averaged over about 0.1 eV, is highest (1.83) at −0.95 eV. It stays above half of that from −1.88 to −0.43 eV, which reaches beyond those 1.5 eV. Within 1.5 eV of the Fermi level it is lowest (0.18) at +0.85 eV."]}, "run_times": {"this_property": ["Our DFT code, r²SCAN single point with density of states (4 atoms, 810 k-points, 5,491-point k-mesh for the density of states, spin-polarised): 25 s on 16 vCPUs (AMD EPYC)."]}}